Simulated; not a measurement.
{"formula": "Ti4NbNi4P4", "space_group": "I4/m", "property": "relaxed structure and formation energy", "method": {"name": "r²SCAN", "program": "dft", "known_error": "On compounds other than oxides and halides in our tests, it missed measured formation enthalpies by 0.06 eV per atom and volumes by 1.6% on average. Its competing phases and elements may have used any of our builds. Put on one zero, their energies agreed within 0.13 meV per atom in nine of ten, but about one magnetic run in fifty ended in another state."}, "notes": ["A learned potential took the relaxation's first steps, and DFT finished it. No distortion of lower symmetry was looked for, except any that an order of spins or orbitals brings, so the crystal may be unstable against one.", "The hull is built from a list of measured and predicted phases of these elements, in the same method. Most of those were relaxed by a learned potential and then loosely by DFT, which in a few left the potential's cell as it was.", "In our tests the cohesive energies of 22 transition metals missed by 0.4 eV per atom on average, and a compound carries its elements' errors in proportion.", "The states at the Fermi level are averaged over about 0.1 eV.", "Our list of phases has no other structure of this formula, so none was compared."], "structure": {"cell": {"a": 9.791, "c": 3.491}, "sites": [["Ti", "8h", 0.3003, 0.3723, 0], ["Nb", "2a", 0, 0, 0], ["Ni", "8h", 0.1088, 0.5837, 0], ["P", "8h", 0.0598, 0.2558, 0]], "relaxed_in": "r²SCAN", "before_relaxation": {"source": "a calculated one, made by putting other elements into a structure from the Materials Project or the Crystallography Open Database and relaxing it with the learned potential PET-OMat", "space_group": "I4/m", "cell": {"a": 9.844, "c": 3.502}, "sites": [["Ti", "8h", 0.3023, 0.3734, 0], ["Nb", "2a", 0, 0, 0], ["Ni", "8h", 0.1082, 0.5851, 0], ["P", "8h", 0.0609, 0.2563, 0]]}}, "values": {"formation_energy_eV_per_atom": -1.066, "energy_above_hull_meV_per_atom": 0, "cohesive_energy_eV_per_atom": 5.48, "band_gap_eV": 0.0, "states_at_fermi_level_per_eV_per_atom": 0.74, "unenhanced_sommerfeld_coefficient_mJ_per_K2_per_mol_of_atoms": 1.75, "density_g_per_cm3": 6.38, "volume_Å3_per_atom": 12.87, "magnetic_order": "none", "dimensions_of_bonding": 3, "is_polar": false, "nearest_neighbours_Å": {"Ni–P": 2.2, "Ti–P": 2.55, "Nb–P": 2.57}, "neighbours": {"Ti": "5 P (2 at 2.55, 2 at 2.59 and 1 at 2.62 Å), 4 Ni (2 at 2.75, 1 at 2.79 and 1 at 2.82 Å), 2 Nb at 2.90 Å and 6 Ti (2 at 3.12, 2 at 3.28 and 2 at 3.49 Å)", "Nb": "4 P at 2.57 Å, 8 Ti at 2.90 Å and 2 Nb at 3.49 Å", "Ni": "3 P (2 at 2.20 and 1 at 2.28 Å), 5 Ni (4 at 2.58 and 1 at 2.69 Å) and 4 Ti (2 at 2.75, 1 at 2.79 and 1 at 2.82 Å)", "P": "3 Ni (2 at 2.20 and 1 at 2.28 Å), 5 Ti (2 at 2.55, 2 at 2.59 and 1 at 2.62 Å) and 1 Nb at 2.57 Å"}, "lowest_mixture_of_other_formulas": [{"formula": "TiNiP", "space_group": "Pnma", "share_of_atoms": 0.706, "formation_energy_eV_per_atom": -1.131, "structure_is_from": "the Materials Project"}, {"formula": "TiNbP", "space_group": "Pnma", "share_of_atoms": 0.163, "formation_energy_eV_per_atom": -1.097, "structure_is_by_analogy": true}, {"formula": "TiNi3", "space_group": "P6_3/mmc", "share_of_atoms": 0.072, "formation_energy_eV_per_atom": -0.465, "structure_is_from": "the Materials Project"}, {"formula": "Nb5Ni4P4", "space_group": "I4/m", "share_of_atoms": 0.059, "formation_energy_eV_per_atom": -0.927, "structure_is_from": "the Materials Project"}], "energy_above_that_mixture_meV_per_atom": -1}, "notes_on_the_results": {"notes": ["Through its 5 P, Ti shares edges with 6 Ti, 2 Nb and 4 Ni, and corners with 8 Ti (Ti–P–Ti 137 to 138°), 1 Nb and 7 Ni. Through its 4 P, Nb shares edges with 8 Ti, and corners with 4 Ti and 12 Ni. Through its 3 P, Ni shares edges with 4 Ti, and corners with 7 Ti, 3 Nb and 6 Ni (Ni–P–Ni 70 to 105°).", "The formation energy is relative to ω-Ti (lower in r²SCAN than its usual form), bcc Nb, ferromagnetic fcc Ni and black P (measured enthalpies usually start from red P or else from white P, which lies higher).", "No lower state came from starting with parallel or opposed spins."]}, "run_times": {"relaxation_and_ground_state": ["The learned potential PET-OMat, first guess at the structure, which DFT may not use (13 atoms): 8 s on 4 vCPUs (Intel Xeon).", "r²SCAN single point, 6 runs (13 atoms): from 6 s (180 k-points, light settings) to 18 s (180 k-points, spin-polarised, light settings) on 4 vCPUs, summing to 63 s.", "r²SCAN single point, 5 runs: from 9 s to 16 s (both of those: 13 atoms, 180 k-points, spin-polarised, light settings) on 16 vCPUs (AMD EPYC), summing to 56 s.", "r²SCAN single point (26 atoms, 96 k-points, spin-polarised, light settings): 4 s on one H100 GPU.", "r²SCAN relaxation (13 atoms, 324 k-points, 4 steps): 12 s on 16 vCPUs (Intel Xeon).", "r²SCAN single point with band energies (13 atoms, 324 k-points, bands at 180 k-points): 15 s on 16 vCPUs (AMD EPYC).", "Together these used 27 vCPU-minutes and 4 s of an H100."]}}